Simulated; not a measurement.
{"fragment": "CCCCO", "formula": "C4O", "face": "Ru(10-11)", "about": "Part of a network of reactions for the thermal atomic layer deposition of Ru on itself. The slab was cut from the crystal at rev-vdW-DF2's lattice (a = 2.711, c = 4.276 Å), and is 6.5 Å thick, with its lowest 50% of atoms held. In rev-vdW-DF2 its surface energy is 10% above that of the lowest face that was tried, (0001). In rev-vdW-DF2's tests of this slab with Cl, CO and an adatom, a finer k-mesh than the energies' moved an energy of adsorption by up to 0.02 eV (1.0%), a wider cell (where the site was the same) by 0.008 eV (0.4%), and more held layers by 0.09 eV (4.8%), where the percentages are of those energies' mean size.", "method": "Plane-wave PAW DFT. rev-vdW-DF2 made the structures and vibrations, from starts that learned potentials proposed, and r²SCAN+rVV10, optB88-vdW and RPBE are single points on those structures. optB88-vdW is close kin to rev-vdW-DF2, so their agreement shows little, and RPBE has no dispersion, so it binds large fragments too weakly. A star marks what is adsorbed. Each fragment is alone in its cell on a clean face, where a film that grows is crowded and rough. Energies are electronic, with no zero-point energy unless they say so. The slab is Ru56, with its lowest 28 atoms held, in a cell of 0.93 nm² by 22.5 Å, with a dipole correction. Its k-mesh is 2×2 shifted for structures and 3×3 for energies, which are extrapolated from a Gaussian smearing of 0.2 eV. Each energy had a search for lower electronic states. rev-vdW-DF2's also tested for a magnet, and the other methods have spin only where it found one. Free molecules and solids were relaxed in rev-vdW-DF2 too, in cells and meshes of their own, and each method has one cutoff for them and the slab. Atoms count as bonded within 1.22 times the sum of their covalent radii plus 0.1 Å, and hollows of different stacking aren't told apart. Wavenumbers are with the slab held still, so by the reduced mass the stretch of a bond to one of its atoms is too low, by up to about half where that atom is much the lighter.", "search": "The learned potential PET-MAD relaxed 112 starts, which were made by docking it at random sites. It then tried 96 changes to the lowest. Another learned potential relaxed 144 more starts. DFT relaxed 5 of the proposed structures.", "known_errors": ["Against 9 binding energies of H, O and small molecules on Ru, Rh and Ir, derived from measurements, the mean absolute error was 0.33 eV (29% of the mean size) in rev-vdW-DF2, 0.49 (43%) in r²SCAN+rVV10, 0.33 (29%) in optB88-vdW and 0.29 (25%) in RPBE. In rev-vdW-DF2, all of them were too strong. RPBE's error is mostly that of NH₃ and two alkanes, which it binds too weakly or not at all. In rev-vdW-DF2, 7 differences between them of over 0.2 eV (0.61 on average) were 25% off, and 100% had the right sign. So rev-vdW-DF2 missed our pass mark (0.2 eV and 25%, with differences under 50% off and 85% right in sign). Trends between faces are barely tested. No measured case had a halogen, a precursor or a large ligand, or was on Mo or a compound.", "No measured case had B, Si, P, a bare cluster or a C–C scission, and the error in an energy of formation grows with each atom.", "A random 75 early fragments were searched again, about three times as hard and from another seed. In rev-vdW-DF2 that found a state over 0.1 eV lower (3% of a mean formation energy) in 6 of them, by at most 0.8 eV. The larger ones among them had had about 50 to 65 starts on PET-MAD, where later ones have 112."], "first_starts_that_became_something_else_on_PET-MAD": {"CCCC* + O*": 1, "CCCO* + C*": 1}, "formation_energy_eV": {"reaction": "4 CH4(g) + H2O(g) → CCCCO* + 9 H2(g)", "rev-vdW-DF2": 5.16, "r²SCAN+rVV10": 5.78, "optB88-vdW": 5.28, "RPBE": 6.57, "range": "1.41 eV, 25% of their mean size (0.62 eV without RPBE)", "signs": "agree"}, "in_rev-vdW-DF2": {"bonded": "C to 4 Ru; C to 2 Ru (×2); C to 1 Ru", "bonds_to_the_slab_Å": {"C1–Ru(s)": [2.06, 2.1, 2.3, 2.35], "C2–Ru(s)": [2.18, 2.19], "C3–Ru(s)": [2.06, 2.18], "C4–Ru(s)": [2.1]}, "own_bonds_Å": {"C1–C2": 1.37, "C2–C3": 1.39, "C3–C4": 1.45, "C4–O5": 1.21}, "bader_charge_e": -1.09, "bader_charges_e": {"C1": -0.41, "C2": -0.27, "C3": -0.23, "C4": 0.85, "O5": -1.03}, "work_function_eV": {"clean": 5.2, "with_it": 5.67}, "d_band_centre_of_the_bonded_atoms_when_clean_eV": -1.38, "largest_move_of_a_slab_atom_Å": 0.12, "wavenumbers_cm-1": "56 157 184 269 320 343 376 405 471 483 623 727 1108 1468 1700", "poses_and_their_eV_above_it_on_the_structures_mesh": [["C to 4 Ru; C to 2 Ru (×2); C to 1 Ru", 0.0], ["C to 3 Ru; C to 2 Ru (×2); C to 1 Ru", 0.19], ["C to 4 Ru; C to 2 Ru (×3); O to 1 Ru", 0.2], ["C to 4 Ru; C to 2 Ru (×2)", 0.33]], "structure_Å": "C1 0.00 0.00 0.96; C2 1.28 -0.04 1.45; C3 2.48 -0.75 1.52; C4 3.08 -1.99 1.97; O5 3.39 -2.50 3.02; Ru(s) 1.44 1.34 -0.22; Ru(s) 1.43 -1.36 -0.30; Ru(s) -1.25 1.36 0.06; Ru(s) -1.24 -1.42 0.05; Ru(s) 3.73 -0.02 0.06; Ru(s) 3.67 -2.78 0.11"}, "run_times": ["a search for a fragment's poses with the learned potential PET-MAD (61 atoms): 427 s on 16 vCPUs (AMD EPYC).", "relaxations with a learned potential, and not DFT (61 atoms): 19 s on one shared H100.", "rev-vdW-DF2 relaxation of a slab, 6 runs (56 to 61 atoms): 27 to 221 s each on 16 vCPUs (AMD EPYC, Intel Xeon).", "rev-vdW-DF2 single point on a slab, with a search for lower electronic states, 3 runs (56 to 61 atoms): 19 to 564 s each on 16 vCPUs (AMD EPYC, Intel Xeon).", "r²SCAN+rVV10 single point on a slab, with a search for lower electronic states, 2 runs (56 to 61 atoms): 134 to 361 s each on 16 vCPUs (AMD EPYC, Intel Xeon).", "optB88-vdW single point on a slab, with a search for lower electronic states, 2 runs (56 to 61 atoms): 45 to 47 s each on 16 vCPUs (AMD EPYC, Intel Xeon).", "RPBE single point on a slab, with a search for lower electronic states, 2 runs (56 to 61 atoms): 45 to 65 s each on 16 vCPUs (AMD EPYC, Intel Xeon).", "rev-vdW-DF2 force constants of an adsorbate by finite differences in the DFT code (61 atoms): 334 s on 16 vCPUs (AMD EPYC)."]}